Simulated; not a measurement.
{"formula": "Pr3InO", "space_group": "Pm-3m", "property": "surface energy and work function", "of": {"face": "(1 1 0)", "termination": "half a plane of Pr, with PrInO at 1.77 Å beneath it as cut"}, "method": {"name": "r²SCAN on a slab", "program": "our DFT code", "known_error": "In our r²SCAN tests, work functions were 0.2 eV too low on average and up to 0.7 (37 faces of 16 crystals), and five elements' mean surface energies within 21% of measurement; compounds' are untested."}, "notes": ["The surface stress is rough: in our test on one face of a metal, it went from 0.8 to 1.9 N/m with the mesh and the thickness.", "The cut leaves half of one plane on each side, and a face that ends in a whole plane can have very different values.", "The cut breaks 16.8 Pr–In (3.55 Å), 16.8 Pr–Pr (3.55 Å) and 5.6 Pr–O (2.51 Å) bonds per nm², for the two new faces together.", "The slab is bare and stoichiometric. A learned potential (PET-OMat) chose its cut and starting positions, from which r²SCAN relaxed it. A reconstruction may have been missed, and no other thickness was tried.", "The remaining notes are on the crystal's structure and ground state.", "Pr is calculated as trivalent, with its 4f electrons held in the core, so their moment and levels are left out. Its PAW file is pslibrary's, regenerated with an added f projector that was set by agreement with VASP."], "structure": {"cell": {"a": 5.02}, "sites": [["Pr", "3c", 0, 0.5, 0.5], ["In", "1a", 0, 0, 0], ["O", "1b", 0.5, 0.5, 0.5]], "relaxed_in": "r²SCAN", "starting_structure": "a measured one from the Crystallography Open Database", "slab": {"atoms": 30, "thickness_A": 10.6, "surface_cell": {"a": 7.1, "b": 10.04, "gamma": 90.0}}}, "values": {"surface_energy_J_per_m2": 1.19, "work_function_eV": 2.84, "tensile_surface_stress_averaged_over_directions_N_per_m": 0.5, "outer_atoms_move_out_from_slab_middle_A": {"Pr": -0.13}}, "ground_state": {"method": "r²SCAN", "program": "our DFT code", "energy_above_hull_meV_per_atom": 0, "magnetic_order_without_4f_moments": "none"}, "notes_on_the_results": {"notes": ["Another cut of this face gives 1.2 J/m², as the mean of its two sides."]}, "run_times": {"this_property": ["The learned potential PET-OMat, first guess at the structure, which DFT may not use (5 atoms): 9 s on 4 vCPUs (AMD EPYC).", "The learned potential PET-OMat, screening and relaxations of candidate slabs, 3 runs (at most 96 atoms): from 24 s (1 face) to 1.8 min (7 faces) on 16 vCPUs (AMD EPYC), summing to 2.6 min.", "Our DFT code, r²SCAN relaxation in a fixed cell, 5 runs (cell with vacuum): from 16 s (15 atoms, 64 k-points, 4 steps) to 62 s (40 atoms, 18 k-points, 6 steps) on 16 vCPUs (AMD EPYC), summing to 2.5 min.", "Our DFT code, r²SCAN single point, 4 runs: from 23 s (5 atoms, 1,573 k-points) to 80 s (15 atoms, 121 k-points, cell with vacuum) on 4 vCPUs (Intel Xeon), summing to 3.5 min.", "Our DFT code, r²SCAN single point, 6 runs: from 14 s (15 atoms, 88 k-points, cell with vacuum) to 66 s (40 atoms, 40 k-points, cell with vacuum) on 16 vCPUs, summing to 3.2 min.", "Together these used 2.5 vCPU-hours.", "These runs were for 5 cuts of its faces together."]}}